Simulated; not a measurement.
{"formula": "SrPt2Zn5", "space_group": "Immm", "property": "relaxed structure and formation energy", "method": {"name": "r²SCAN", "program": "our DFT code", "known_error": "On alloys and other crystals with few anions or none in our tests, it missed measured formation enthalpies by 0.05 eV per atom and volumes by 1.5% on average. Its competing phases and elements may have used any of our builds. Put on one zero, their energies agreed within 0.13 meV per atom in nine of ten, but about one magnetic run in fifty ended in another state."}, "notes": ["A learned potential took the relaxation's first steps, and DFT finished it. No distortion of lower symmetry was looked for, except any that an order of spins or orbitals brings, so the crystal may be unstable against one.", "The values with spin–orbit coupling rest on a further run, with no atom moved. All the others leave it out. In our tests on six compounds, our DFT code and VASP differed by 0.01 eV per atom on average in the coupling's effect on the formation energy.", "The hull is built from a list of measured and predicted phases of these elements, in the same method. Most of those were relaxed by a learned potential and then loosely by DFT, which in a few left the potential's cell as it was.", "In our tests the cohesive energies of 22 transition metals missed by 0.4 eV per atom on average, and a compound carries its elements' errors in proportion.", "The states at the Fermi level are averaged over about 0.1 eV.", "A label such as Zn1 counts that element's sites, in the structure's order.", "The formation energy is relative to fcc Sr (ferromagnetic in r²SCAN, unlike the real metal; the moments lower that metal by about 8 meV per Sr atom), fcc Pt and hcp Zn.", "Our list of phases has no other structure of this formula, so none was compared."], "values": {"formation_energy_eV_per_atom": -0.504, "energy_above_hull_meV_per_atom": 68, "cohesive_energy_eV_per_atom": 3.07, "band_gap_eV": 0.0, "states_at_fermi_level_per_eV_per_atom": 0.42, "unenhanced_sommerfeld_coefficient_mJ_per_K2_per_mol_of_atoms": 0.99, "density_g_per_cm3": 8.96, "volume_Å3_per_atom": 18.64, "magnetic_order": "none", "formation_energy_with_spin_orbit_eV_per_atom": -0.488, "band_gap_with_spin_orbit_eV": 0.0, "states_at_fermi_level_with_spin_orbit_per_eV_per_atom": 0.41, "dimensions_of_bonding": 3, "is_polar": false, "nearest_neighbours_Å": {"Pt–Zn": 2.46, "Sr–Pt": 3.24}, "neighbours": {"Sr": "4 Pt at 3.24 Å and 14 Zn (8 at 3.45, 2 at 3.67 and 4 at 3.71 Å)", "Pt": "7 Zn (1 at 2.46, 2 at 2.53 and 4 at 2.61 Å) and 2 Sr at 3.24 Å", "Zn1": "2 Pt at 2.46 Å (180° apart), 8 Zn at 2.88 Å and 2 Sr at 3.67 Å", "Zn2": "3 Pt (1 at 2.53 and 2 at 2.61 Å), 6 Zn at 2.71 to 3.07 Å and 3 Sr (2 at 3.45 and 1 at 3.71 Å)"}, "lowest_mixture_of_other_formulas": [{"formula": "SrPt2Zn4", "space_group": "P4_2/mnm", "share_of_atoms": 0.816, "formation_energy_eV_per_atom": -0.633, "structure_is_by_analogy": true}, {"formula": "Sr4Zn51", "space_group": "R-3", "share_of_atoms": 0.117, "formation_energy_eV_per_atom": -0.219, "structure_is_from": "the Materials Project"}, {"formula": "PtZn3", "space_group": "I4/mmm", "share_of_atoms": 0.068, "formation_energy_eV_per_atom": -0.441, "structure_is_from": "the Materials Project"}], "energy_above_that_mixture_meV_per_atom": 68}, "structure": {"cell": {"a": 4.068, "b": 7.349, "c": 9.974}, "sites": [["Sr", "2a", 0, 0, 0], ["Pt", "4j", 0.5, 0, 0.2534], ["Zn", "2d", 0.5, 0, 0.5], ["Zn", "8l", 0, 0.1841, 0.3461]], "relaxed_in": "r²SCAN", "before_relaxation": {"source": "a calculated one from the Alexandria database", "space_group": "Immm", "cell": {"a": 4.043, "b": 7.535, "c": 10.087}, "sites": [["Sr", "2a", 0, 0, 0], ["Pt", "4j", 0.5, 0, 0.2517], ["Zn", "2d", 0.5, 0, 0.5], ["Zn", "8l", 0, 0.1866, 0.3478]]}}, "notes_on_the_results": {"notes": ["No lower state came from starting with parallel or opposed spins."]}, "run_times": {"relaxation_and_ground_state": ["The learned potential PET-MAD, first guess at the structure, which DFT may not use (8 atoms): 13 s on 4 vCPUs (Intel Xeon).", "Our DFT code, r²SCAN single point, 7 runs (8 atoms): from 10 s (72 k-points, spin-polarised) to 27 s (288 k-points, spin-polarised, light settings) on 4 vCPUs (AMD EPYC), summing to 1.8 min.", "Our DFT code, r²SCAN single point, 4 runs (16 atoms, 144 k-points, spin-polarised, light settings): 8 to 14 s each on 16 vCPUs (AMD EPYC), summing to 42 s.", "Our DFT code, r²SCAN relaxation, 2 runs (8 atoms): 11 s (288 k-points, 7 steps) and 12 s (576 k-points, 4 steps) on 16 vCPUs (AMD EPYC).", "Our DFT code, r²SCAN single point with band energies (8 atoms, 288 k-points, bands at 244 k-points): 14 s on 16 vCPUs (AMD EPYC).", "Our DFT code, r²SCAN single point with density of states (8 atoms, 135 k-points, 1,080-point k-mesh for the density of states): 23 s on 4 vCPUs (AMD EPYC).", "Our DFT code, r²SCAN+SOC single point with density of states (8 atoms, 135 k-points, 1,080-point k-mesh for the density of states): 25 s on 16 vCPUs (AMD EPYC).", "Together these used 37 vCPU-minutes."]}}